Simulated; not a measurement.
{"film": "amorphous InGaZnO₄ (cooled at 270 K/ps)", "defect": "an oxygen vacancy", "method": "Plane-wave PAW DFT in VASP 6.6.1, with the potentials In_d, Ga_d_GW, Zn, O and H, at 450 eV, in a periodic amorphous cell of about 72 metal atoms, made self-consistent at the one k-point (¼, ¼, ¼). Each run begins with a rough one in PBEsol, which in a charged cell gives a BRMIX warning, as it starts from neutral atoms. Every run is a single point at a structure that r²SCAN relaxed in our DFT code, in a cell that a learned potential had quenched. A defect's structure is a minimum from a search about one site. It needn't be the lowest there, nor its charge the stable one. The cell has one defect for about 100 O, and a uniform background cancels any charge. Its O are matched to the perfect film's by the least movement, which also names any vacant site, and a distance from the defect is from the nearest of that site and its H. The O K edge is the absorption of X-rays by one O's 1s electron, in the dipole approximation, as the mean of three polarisations. The cell is made self-consistent, without spin, with a whole 1s electron or half of one taken from that O and from the cell, in the meta-GGA r²SCAN or LAK. With that density held, the empty levels are found at four special k-points. A line's energy is its level, plus the cost in total energy of the whole hole in the same functional, plus one constant for each method, which puts crystalline ZnO's highest peak at 537.6 eV, the median of seven published spectra, which span 1.1 eV. Lines are Gaussians, 1 eV wide at half height, and there are no vibrations or excitations of a second electron. Everything is for 528 to 548 eV. The edge is where the cross-section first reaches 0.25 Mb, the mean energy is weighted by it, and a peak is a maximum that stands out by 3% of the highest. An initial-state shift is the depth of r²SCAN's 1s level with no hole, less the mean in the perfect cell. For that, the levels of the half of the atoms that lie furthest from the defect are aligned with the perfect cell's. The O is the hydroxyl's, or at a vacancy the one within 4 Å whose level the vacancy changes most, up or down. It's compared with the O at the same site of the perfect film. A film's spectrum would be the mean over all its O. The initial-state shifts aren't corrected for the charged defect's periodic images or background. In, Ga and Zn count as bonded to O within 2.65, 2.35 and 2.5 Å, and to H within 2.45, 2.2 and 2.25, and H to O within 1.3.", "film's_making": "The film is modelled by 8 cubic, periodic and stoichiometric cells of 168 atoms, with no surface and no hydrogen of their own. A learned potential cooled each from a melt, at 270 K/ps from 1,900 to 700 K, at no pressure. r²SCAN relaxed the cells to zero pressure, though a cube keeps a shear stress of about 1 GPa, and aged them: it put a vacancy (neutral, and +2) or a proton at each O, or a hydride beside each metal atom, relaxed, undid that and relaxed again, and kept any form that was over 0.04 eV lower with no O–O or metal–metal bond. A wider search can still find lower ones. A sputtered or ALD film isn't made so, and its structure may differ.", "known_errors": "At three sites in r²SCAN with a whole hole, a 3×3×3 mesh in place of the four k-points changed the cross-section by 1% on average, and moved the edge and peaks by at most 0.1 eV, though a faint peak can come or go. No larger cell was tried, and no second code has repeated a spectrum.", "lab_check": "Six measured peaks of crystalline β-Ga₂O₃, In₂O₃ and Mg(OH)₂ were compared with our nearest ones. On the scale that we had fixed beforehand, from the highest peaks of ZnO and MgO, r²SCAN's with a whole hole were 1.0 eV off on average, or 30% of the peaks' spacing, which misses our bar of 15%. That matched different peaks of MgO, so after seeing the spectra we set the scale here on ZnO alone. On it the miss is 0.5 eV (15%) with a whole hole in either functional, which is no fresh test. Half a hole does as well on the oxides, but gives no separate first peak in the hydroxide. The heights weren't checked, and we found no measured spectrum of a film like these or of a defect.", "series": "O K edges: oxygen vacancies in amorphous InGaZnO₄ (cooled at 270 K/ps)", "cell": {"name": "cell 8, site 156", "atoms_with_no_defect": "In24 Ga24 Zn24 O96", "side_Å": 12.96, "film's_density_g/cm³": 5.75}, "charge": "+2", "metals_about_the_vacant_site_in_the_perfect_film": "InGaZn2", "atoms_within_4_Å_of_the_defect_or_described_below,_by_their_numbers_in_this_cell,_xyz_in_Å": "the vacant site: 0.00 0.00 0.00; O 140: 1.49 0.60 1.21; Ga 37: 1.83 -1.14 0.50; In 16: 0.91 0.45 -2.16; O 73: 1.49 -1.38 -1.30; O 165: -1.30 -0.37 2.34; Zn 67: 0.20 1.15 2.48; Zn 50: -2.66 -0.43 0.95; O 130: -1.02 0.71 -2.65; O 123: 0.95 -2.27 1.59; O 103: 2.65 1.28 -1.20; O 119: -2.88 1.37 0.14; Ga 35: 2.71 1.85 0.52; O 155: -3.02 -1.32 -0.75; Ga 31: -0.54 -2.13 2.59; Zn 55: -2.84 0.70 -1.86; O 127: -1.03 2.57 2.31; Ga 24: -2.01 2.89 0.80; O 111: 0.73 2.78 -2.59; O 84: 3.65 -1.12 0.64; In 14: -2.07 -2.45 -2.28; O 82: -0.48 -1.91 -3.48", "about_this_form": ["The perfect film here is a lower form of the cell, to which the search for this defect led."], "O": "atom 73", "is": "the most changed O within 4 Å", "neighbours_(and_how_many_O_each_metal_has)": "Ga at 1.85 Å (4 O), In at 2.11 Å (5 O), In at 2.13 Å (5 O)", "from_the_defect_Å": 2.42, "in_the_perfect_film": "Ga at 1.88 Å (5 O), In at 2.01 Å (5 O), In at 2.09 Å (6 O)", "moved_from_there_Å": 0.35, "initial-state_shift_in_r²SCAN_eV": 0.61, "of_which_the_change_from_the_perfect_film_eV": 0.87, "absorption_in_the_perfect_film": {"cross-section_in_Mb_at_every_0.5_eV_from_528_eV": {"r²SCAN, whole hole": "0.00 0.00 0.00 0.00 0.02 0.09 0.20 0.34 0.54 0.61 0.54 0.55 0.65 0.74 0.76 0.62 0.52 0.54 0.60 0.66 0.73 0.79 0.78 0.74 0.68 0.69 0.66 0.58 0.47 0.38 0.33 0.34 0.38 0.41 0.43 0.43 0.40 0.37 0.35 0.34 0.34", "r²SCAN, half a hole": "0.00 0.00 0.00 0.01 0.04 0.11 0.22 0.39 0.57 0.62 0.60 0.58 0.58 0.70 0.83 0.73 0.62 0.61 0.62 0.68 0.82 0.92 0.93 0.86 0.85 0.88 0.85 0.72 0.57 0.46 0.44 0.46 0.48 0.50 0.51 0.48 0.45 0.42 0.41 0.40 0.40", "LAK, whole hole": "0.00 0.00 0.00 0.00 0.03 0.11 0.21 0.35 0.53 0.56 0.50 0.55 0.64 0.74 0.76 0.62 0.52 0.54 0.60 0.66 0.71 0.74 0.72 0.69 0.65 0.66 0.63 0.55 0.45 0.36 0.32 0.33 0.37 0.39 0.42 0.43 0.39 0.36 0.34 0.33 0.34"}, "peaks_in_eV_(and_Mb)": {"r²SCAN, whole hole": "532.4 (0.62), 534.8 (0.77), 538.7 (0.79), 545.3 (0.44)", "r²SCAN, half a hole": "532.4 (0.63), 535.0 (0.83), 538.8 (0.94), 540.5 (0.88), 544.9 (0.51)", "LAK, whole hole": "532.3 (0.57), 534.8 (0.78), 538.5 (0.74), 545.3 (0.43)"}, "edge_eV": {"r²SCAN, whole hole": 531.22, "r²SCAN, half a hole": 531.11, "LAK, whole hole": 531.15}, "mean_energy_eV": {"r²SCAN, whole hole": 538.77, "r²SCAN, half a hole": 538.99, "LAK, whole hole": 538.73}}, "absorption_with_the_defect": {"cross-section_in_Mb_at_every_0.5_eV_from_528_eV": {"r²SCAN, whole hole": "0.00 0.00 0.00 0.00 0.00 0.01 0.06 0.21 0.61 0.98 0.88 0.79 0.82 0.76 0.68 0.61 0.55 0.58 0.67 0.76 0.78 0.82 0.84 0.73 0.59 0.52 0.48 0.42 0.33 0.27 0.24 0.24 0.26 0.27 0.29 0.32 0.36 0.36 0.35 0.34 0.35", "r²SCAN, half a hole": "0.00 0.00 0.00 0.00 0.01 0.03 0.10 0.26 0.58 0.90 0.90 0.83 0.78 0.75 0.77 0.77 0.71 0.70 0.80 0.84 0.88 1.01 1.06 0.95 0.81 0.74 0.66 0.53 0.41 0.33 0.31 0.32 0.31 0.32 0.35 0.39 0.40 0.38 0.36 0.36 0.38", "LAK, whole hole": "0.00 0.00 0.00 0.00 0.00 0.02 0.08 0.28 0.74 0.95 0.77 0.73 0.77 0.74 0.68 0.61 0.56 0.59 0.67 0.75 0.75 0.78 0.79 0.68 0.56 0.49 0.47 0.41 0.33 0.26 0.24 0.24 0.26 0.26 0.28 0.32 0.36 0.36 0.34 0.34 0.35"}, "peaks_in_eV_(and_Mb)": {"r²SCAN, whole hole": "532.6 (0.99), 533.9 (0.82), 538.8 (0.85), 546.3 (0.37)", "r²SCAN, half a hole": "532.7 (0.93), 538.9 (1.07), 545.9 (0.40)", "LAK, whole hole": "532.4 (0.95), 534.0 (0.77), 538.8 (0.80)"}, "edge_eV": {"r²SCAN, whole hole": 531.57, "r²SCAN, half a hole": 531.49, "LAK, whole hole": 531.45}, "mean_energy_eV": {"r²SCAN, whole hole": 538.18, "r²SCAN, half a hole": 538.4, "LAK, whole hole": 538.15}}, "change_from_the_perfect_film_eV": {"edge": {"r²SCAN, whole hole": 0.35, "r²SCAN, half a hole": 0.38, "LAK, whole hole": 0.3}, "mean energy": {"r²SCAN, whole hole": -0.58, "r²SCAN, half a hole": -0.59, "LAK, whole hole": -0.58}}, "run_times": ["r²SCAN ground state, with core levels and field gradients, in VASP, 2 runs (167 to 168 atoms): 636 to 674 s each on 16 vCPUs (AMD EPYC, Intel Xeon).", "r²SCAN single point with a core hole, and its absorption at that density, in VASP, 2 runs (167 to 168 atoms): 2,332 to 2,354 s each on 16 vCPUs (AMD EPYC, Intel Xeon).", "r²SCAN single point with half a core hole, and its absorption at that density, in VASP, 2 runs (167 to 168 atoms): 1,737 to 1,776 s each on 16 vCPUs (AMD EPYC).", "LAK single point with a core hole, and its absorption at that density, in VASP, 2 runs (167 to 168 atoms): 1,762 to 2,241 s each on 16 vCPUs (AMD EPYC).", "LAK ground state, with core levels and field gradients, in VASP, 2 runs (167 to 168 atoms): 756 to 880 s each on 16 vCPUs (AMD EPYC, Intel Xeon)."]}